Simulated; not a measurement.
{"formula": "Sc4Ir2Si", "space_group": "R-3m", "property": "orbital make-up of the electronic states", "method": {"name": "r²SCAN, with Löwdin's projections of the states", "program": "our DFT code", "known_error": "In our tests on 61 crystals, our DFT code and VASP agreed within 0.05 eV on a centre and 1 point on a share nine times in ten, but another choice of orbitals often changes a share by 10 to 60% of itself, and typically moves a centre by 0.1 eV, or by 0.3 for an early metal's d and 0.7 for a metal's p."}, "notes": ["Our DFT code projects the states on free atoms' orbitals, made orthogonal by Löwdin's method, and our own script averages over energy, so counts and shares are approximate.", "A shell's centre is the mean energy of the middle 80% of its filled states, over all its element's atoms, and its marks are the means around their 10% and 90% points. Its count includes its share of the bonds, so a formally empty shell has one too.", "Energies are from the Fermi level, and states are counted down to −12 eV, or −17 for Sc 3d and Si 3p. A shell may have gaps between its marks, so its centre is a mean and needn't be a level. Weight in a distant band can pull a mark far out, and the centre too.", "Densities of states are of both spins, and are converged to about 5%, except beside narrow peaks and in dips. Those at the Fermi level are averaged over about 0.1 eV, so beside a steep edge they take in its tail.", "The rest of the states lies in shells that aren't named, such as most elements' outer s, or in no orbital, as between the atoms. Most metals' empty p shells aren't projected on, so their neighbours' counts and shares take in part of that weight.", "The d shell of Sc is wide enough to take in part of the neighbours' states, so its weight in the filled states and at the Fermi level can be too high.", "These states are calculated without spin–orbit coupling, which would split Ir 5d."], "structure": {"cell": {"a": 4.533, "c": 22.174}, "sites": [["Sc", "6c", 0, 0, 0.1293], ["Sc", "6c", 0, 0, 0.3821], ["Ir", "6c", 0, 0, 0.2532], ["Si", "3a", 0, 0, 0]], "relaxed_in": "r²SCAN", "starting_structure": "a calculated one from the Alexandria database"}, "values": {"filled_shells": {"Sc 3d": {"electrons_per_atom": 1.9, "centre_eV": -2.44, "lower_mark_eV": -4.6, "upper_mark_eV": -0.4}, "Ir 5d": {"electrons_per_atom": 8.1, "centre_eV": -3.07, "lower_mark_eV": -3.9, "upper_mark_eV": -2.0}, "Si 3p": {"electrons_per_atom": 3.3, "centre_eV": -3.21, "lower_mark_eV": -5.5, "upper_mark_eV": -1.0}}, "states_at_the_fermi_level_per_eV_per_atom": 0.43, "mean_states_per_eV_per_atom_in_ranges_from_the_fermi_level": {"−1.5 to 0 eV": 0.53, "−0.3 to 0 eV": 0.38, "0 to 0.3 eV": 0.57, "0 to 1.5 eV": 0.85}, "shares_at_the_fermi_level_percent": {"Sc 3d": 67, "Ir 5d": 7, "Si 3p": 2, "the rest": 24}, "states_at_the_fermi_level_per_eV_per_atom_of_its_element": {"Sc 3d": 0.51, "Ir 5d": 0.1, "Si 3p": 0.059}}, "ground_state": {"method": "r²SCAN", "program": "our DFT code", "energy_above_hull_meV_per_atom": 100, "magnetic_order": "none"}, "notes_on_the_results": {"notes": ["Within 1.5 eV of the Fermi level the density of states, per eV and atom and averaged over about 0.1 eV, is highest (1.74) at the upper end of that range. Within 1.5 eV of the Fermi level it is lowest (0.29) at −0.60 eV."]}, "run_times": {"this_property": ["Our DFT code, r²SCAN single point with density of states (7 atoms, 9×9×9 k-mesh, 17×17×17 k-mesh for the density of states): 17 s on 16 vCPUs (AMD EPYC)."]}}